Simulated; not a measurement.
{"formula": "NdRh3C", "space_group": "Pm-3m", "property": "electron–phonon coupling and superconductivity", "method": {"name": "Harmonic phonons and their coupling to the electrons by linear response in r²SCAN, without spin–orbit coupling, and then the isotropic Eliashberg equations, with an assumed μ* of 0.13, the conventional value (arXiv:cond-mat/9604124), which we take at the phonons' root mean square energy", "program": "our DFT code", "known_error": "In our tests on 39 superconductors it gave 0.3 to 5.5 times the measured transition temperature, and typically 1.3 times, on 20 its λ was typically 1.5 times the value inferred from experiment, and a few metals that hardly superconduct, or don't, got transitions of up to 12 K, but no crystal in those tests has 4f moments."}, "notes": ["The mesh of phonons stands for a supercell 13 Å wide. The electrons' smearing of 0.4 eV, with which the phonons were calculated, can hide a weak charge-density wave. For the sums over the Fermi surface, the phonons and their coupling were interpolated onto a much denser mesh.", "The 4f moments of Nd, which would break the pairs and could remove any transition, are left out.", "A transition temperature of zero means that none was found down to 0.1 K.", "The remaining notes are on the crystal's structure and ground state.", "Nd is calculated as trivalent, with its 4f electrons held in the core, so their moment and levels are left out. Its PAW file is pslibrary's, regenerated with an added f projector that was set by agreement with VASP."], "caution": "Some of these results are doubtful; see the notes after them.", "values": {"electron_phonon_coupling_lambda": 0.22, "lambda_by_the_element_that_moves": {"Nd": 0.04, "Rh": 0.15, "C": 0.03}, "three_lowest_branches_share_of_lambda_percent": 28, "most_strongly_coupled_share_of_the_zone_that_gives_half_of_lambda_percent": 11, "superconducting_temperature_without_4f_moments_K": 0.0, "superconducting_temperature_at_other_mu_star_without_4f_moments_K": {"0.10": 0, "0.16": 0}, "superconducting_temperature_anisotropic_without_4f_moments_K": 0.0, "sommerfeld_coefficient_with_phonon_enhancement_mJ_per_K2_per_mol_of_formula_units": 1.9, "states_of_both_spins_at_fermi_level_per_eV_per_atom": 0.13, "plasma_energy_eV": 2.6, "root_mean_square_fermi_speed_1e6_m_per_s": 0.54, "coupling_weighted_logarithmic_mean_phonon_energy_meV": 16, "coupling_weighted_root_mean_square_phonon_energy_meV": 24, "lambda_times_mean_square_phonon_energy_meV2": 130, "phonon_energy_below_which_half_of_lambda_lies_meV": 16, "highest_phonon_energy_meV": 71}, "structure": {"cell": {"a": 4.204}, "sites": [["Nd", "1a", 0, 0, 0], ["Rh", "3c", 0, 0.5, 0.5], ["C", "1b", 0.5, 0.5, 0.5]], "relaxed_in": "r²SCAN", "starting_structure": "a calculated one from the Materials Project"}, "ground_state": {"method": "r²SCAN", "program": "our DFT code", "energy_above_hull_meV_per_atom": 0, "magnetic_order_without_4f_moments": "none"}, "notes_on_the_results": {"notes": ["With an eighth of the points on the mesh for the Fermi surface, λ comes out 3% higher. The full mesh's density of states is within 3% of the converged one. The phonons' own mesh wasn't refined. The phonons were calculated directly at none of the wavevectors that would double the primitive cell, so an instability there could be missed."]}, "run_times": {"this_property": ["Our DFT code, r²SCAN single point, 2 runs (5 atoms): 7 s (128 k-points) and 7 s (1,372 k-points) on 4 vCPUs (Intel Xeon).", "Our DFT code, r²SCAN relaxation (5 atoms, 500 k-points, 2 steps): 7 s on 4 vCPUs (Intel Xeon).", "Our DFT code, r²SCAN DFPT electron–phonon coupling with its ground state, Boltzmann resistivity and Eliashberg equations (5 atoms, 9×9×9 k-mesh, 3×3×3 q-mesh, 24×24×24 fine k- and q-mesh): 7.9 min on 16 vCPUs (Intel Xeon).", "Together these used 2.1 vCPU-hours."]}}